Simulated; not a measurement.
{"material": "amorphous Ga₀.₇Al₀.₃O₁.₅ on 4H-SiC", "family": "amorphous insulators on GaN and silicon carbide", "design": {"channel": "4H-SiC", "host": "Ga", "guest": "Al", "share": 0.3, "nitrogen": 0}, "what": "one periodic stack of amorphous Ga₀.₇Al₀.₃O₁.₅ and 4H-SiC(0001), with two interfaces", "formula": "Al14Ga32C120H24O81Si120", "method": "Quenched from the melt with the learned potential PET-MAD, and partly relaxed in r²SCAN with the channel's inner planes held. The barriers use this stack's line-up, HSE06 edges for the channel, and dielectric-dependent PBE0 edges for the vibrating glass. The channel is two mirrored halves, whose backs are capped with hydrogen and face each other across a gap.", "check_against_measurements": {"summary": "Barriers for holes were compared with 18 photoemission values from three groups, mostly of simple oxides on GaN. A change of insulator within one group's values was 0.63 eV off, against 1.03 eV for predicting no change, but among the metal oxides alone it was hardly better than predicting no change. Barriers for electrons failed the same check (1.6 eV off, no better than no change), and oxynitrides, the interface's own dipole and the other properties are unchecked.", "properties": {"barrier for holes": {"bar": "missed, with an error in a change of 0.63 eV, where 0.5 was allowed and predicting no change gives 1.03", "least_change_taken_as_resolved": "0.65 eV"}}, "failed": {"barrier for electrons": "an error in a change of 1.63 eV, against a bar of 0.50 and 1.60 for predicting no change"}}, "known_limit": "Against 12 measured cases on GaN and SiC, ten of this method's conduction edges were within about 0.8 eV, as often high as low. MgO's was about 3 eV too low, and that of an oxide of Al and Ti 1.5 eV too high. So a change in the barrier for electrons between insulators was no better than predicting none.", "caveats": ["By our own rule, a cell is partly crystallised if its cations' strongest Bragg peak is over half a perfect crystal's. Glassy ones have 0.15 to 0.4 of it, and some lie between.", "The hybrid's gaps of these glasses can miss those of real films by about 2 eV either way. Silica's is 9.9 eV against a measured 8.9 (Afanas'ev and Stesmans, 2000), and MgO's barriers on GaN are 2.3 eV for holes and 0.1 for electrons, against a measured 1.2 and 2.8 (Supardan and colleagues, 2019)."], "quench_ps": 13.8, "partly_crystallised": false, "strongest_bragg_peak_of_the_cations": 0.263, "barriers_ev": {"electrons": -0.315, "holes": 2.556}, "r2scan_gap_at_one_k_point_ev": 2.347, "largest_force_left_ev_angstrom": 0.092, "structure_from_learned_potential": {"lattice_angstrom": [[9.228, 5.328, 0.0], [-9.228, 5.328, 0.0], [0.0, 0.0, 44.918]], "sites_fractional": [["Si", 0.0005, 0.5011, 0.6102], ["Si", 0.1678, 0.8414, 0.6116], ["Si", 0.0018, 0.0035, 0.61], ["Si", 0.1676, 0.3365, 0.6097], ["Si", 0.3377, 0.6706, 0.6108], ["Si", 0.3371, 0.1711, 0.6096], ["Si", 0.4993, 0.5023, 0.6103], ["Si", 0.6694, 0.843, 0.6108], ["Si", 0.4988, 0.0018, 0.61], ["Si", 0.6685, 0.3402, 0.6104], ["Si", 0.8352, 0.6685, 0.6092], ["Si", 0.8381, 0.1711, 0.6103], ["C", 0.1687, 0.672, 0.5981], ["C", 0.3339, 0.0034, 0.5959], ["C", 0.1688, 0.1696, 0.5965], ["C", 0.3339, 0.5028, 0.596], ["C", 0.5016, 0.837, 0.5959], ["C", 0.5018, 0.3373, 0.5958], ["C", 0.6673, 0.6714, 0.5974], ["C", 0.8366, 0.0041, 0.5958], ["C", 0.6684, 0.1706, 0.5975], ["C", 0.8352, 0.5025, 0.5956], ["C", 0.0011, 0.8368, 0.5961], ["C", 0.0023, 0.3368, 0.5955], ["Si", 0.1671, 0.6679, 0.555], ["Si", 0.3331, 0.0002, 0.5541], ["Si", 0.1668, 0.1671, 0.5542], ["Si", 0.3333, 0.5005, 0.5541], ["Si", 0.5002, 0.8338, 0.5542], ["Si", 0.5003, 0.3339, 0.554], ["Si", 0.6665, 0.6676, 0.5546], ["Si", 0.8338, 0.0005, 0.5541], ["Si", 0.6669, 0.1674, 0.5547], ["Si", 0.8335, 0.5001, 0.5539], ["Si", 0.0003, 0.8339, 0.5541], ["Si", 0.0004, 0.3339, 0.5539], ["C", 0.1667, 0.5, 0.5402], ["C", 0.3333, 0.8333, 0.5402], ["C", 0.1667, 1.0, 0.5402], ["C", 0.3333, 0.3333, 0.5402], ["C", 0.5, 0.6667, 0.5402], ["C", 0.5, 0.1667, 0.5402], ["C", 0.6667, 0.5, 0.5402], ["C", 0.8333, 0.8333, 0.5402], ["C", 0.6667, 1.0, 0.5402], ["C", 0.8333, 0.3333, 0.5402], ["C", 0.0, 0.6667, 0.5402], ["C", 0.0, 0.1667, 0.5402], ["Si", 0.1667, 0.5, 0.498], ["Si", 0.3333, 0.8333, 0.498], ["Si", 0.1667, 1.0, 0.498], ["Si", 0.3333, 0.3333, 0.498], ["Si", 0.5, 0.6667, 0.498], ["Si", 0.5, 0.1667, 0.498], ["Si", 0.6667, 0.5, 0.498], ["Si", 0.8333, 0.8333, 0.498], ["Si", 0.6667, 1.0, 0.498], ["Si", 0.8333, 0.3333, 0.498], ["Si", 0.0, 0.6667, 0.498], ["Si", 0.0, 0.1667, 0.498], ["C", 0.1667, 0.6667, 0.4839], ["C", 0.3333, 0.0, 0.4839], ["C", 0.1667, 0.1667, 0.4839], ["C", 0.3333, 0.5, 0.4839], ["C", 0.5, 0.8333, 0.4839], ["C", 0.5, 0.3333, 0.4839], ["C", 0.6667, 0.6667, 0.4839], ["C", 0.8333, 0.0, 0.4839], ["C", 0.6667, 0.1667, 0.4839], ["C", 0.8333, 0.5, 0.4839], ["C", 0.0, 0.8333, 0.4839], ["C", 0.0, 0.3333, 0.4839], ["Si", 0.1667, 0.6667, 0.4419], ["Si", 0.3333, 0.0, 0.4419], ["Si", 0.1667, 0.1667, 0.4419], ["Si", 0.3333, 0.5, 0.4419], ["Si", 0.5, 0.8333, 0.4419], ["Si", 0.5, 0.3333, 0.4419], ["Si", 0.6667, 0.6667, 0.4419], ["Si", 0.8333, 0.0, 0.4419], ["Si", 0.6667, 0.1667, 0.4419], ["Si", 0.8333, 0.5, 0.4419], ["Si", 0.0, 0.8333, 0.4419], ["Si", 0.0, 0.3333, 0.4419], ["C", 1.0, 0.5, 0.428], ["C", 0.1667, 0.8333, 0.428], ["C", 0.0, 0.0, 0.428], ["C", 0.1667, 0.3333, 0.428], ["C", 0.3333, 0.6667, 0.428], ["C", 0.3333, 0.1667, 0.428], ["C", 0.5, 0.5, 0.428], ["C", 0.6667, 0.8333, 0.428], ["C", 0.5, 1.0, 0.428], ["C", 0.6667, 0.3333, 0.428], ["C", 0.8333, 0.6667, 0.428], ["C", 0.8333, 0.1667, 0.428], ["Si", 1.0, 0.5, 0.3859], ["Si", 0.1667, 0.8333, 0.3859], ["Si", 0.0, 0.0, 0.3859], ["Si", 0.1667, 0.3333, 0.3859], ["Si", 0.3333, 0.6667, 0.3859], ["Si", 0.3333, 0.1667, 0.3859], ["Si", 0.5, 0.5, 0.3859], ["Si", 0.6667, 0.8333, 0.3859], ["Si", 0.5, 1.0, 0.3859], ["Si", 0.6667, 0.3333, 0.3859], ["Si", 0.8333, 0.6667, 0.3859], ["Si", 0.8333, 0.1667, 0.3859], ["C", 0.1667, 0.6667, 0.3718], ["C", 0.3333, 0.0, 0.3718], ["C", 0.1667, 0.1667, 0.3718], ["C", 0.3333, 0.5, 0.3718], ["C", 0.5, 0.8333, 0.3718], ["C", 0.5, 0.3333, 0.3718], ["C", 0.6667, 0.6667, 0.3718], ["C", 0.8333, 0.0, 0.3718], ["C", 0.6667, 0.1667, 0.3718], ["C", 0.8333, 0.5, 0.3718], ["C", 0.0, 0.8333, 0.3718], ["C", 0.0, 0.3333, 0.3718], ["H", 0.1667, 0.6667, 0.348], ["H", 0.3333, 0.0, 0.348], ["H", 0.1667, 0.1667, 0.348], ["H", 0.3333, 0.5, 0.348], ["H", 0.5, 0.8333, 0.348], ["H", 0.5, 0.3333, 0.348], ["H", 0.6667, 0.6667, 0.348], ["H", 0.8333, 0.0, 0.348], ["H", 0.6667, 0.1667, 0.348], ["H", 0.8333, 0.5, 0.348], ["H", 0.0, 0.8333, 0.348], ["H", 0.0, 0.3333, 0.348], ["Si", 0.997, 0.5004, 0.0001], ["Si", 0.1651, 0.8344, 0.9994], ["Si", 0.9989, 0.0042, 0.9985], ["Si", 0.168, 0.3341, 0.0004], ["Si", 0.3311, 0.6679, 0.0004], ["Si", 0.3314, 0.165, 0.9995], ["Si", 0.4964, 0.4997, 0.0006], ["Si", 0.6649, 0.8328, 0.0004], ["Si", 0.5, 0.0018, 0.9995], ["Si", 0.6651, 0.3384, 0.9983], ["Si", 0.8329, 0.6702, 0.0005], ["Si", 0.8307, 0.1693, 0.0004], ["C", 0.1632, 0.6668, 0.0139], ["C", 0.3325, 0.999, 0.0134], ["C", 0.1657, 0.1667, 0.0138], ["C", 0.3321, 0.5012, 0.0147], ["C", 0.4998, 0.8349, 0.0139], ["C", 0.4979, 0.3335, 0.0135], ["C", 0.6653, 0.6672, 0.0138], ["C", 0.8309, 0.0017, 0.0134], ["C", 0.6653, 0.1706, 0.0135], ["C", 0.8324, 0.5026, 0.0139], ["C", 0.9994, 0.8371, 0.0136], ["C", 0.9987, 0.3343, 0.0133], ["Si", 0.1658, 0.6667, 0.0559], ["Si", 0.3331, 0.9996, 0.0557], ["Si", 0.1665, 0.1664, 0.0557], ["Si", 0.3331, 0.5, 0.0562], ["Si", 0.5001, 0.8338, 0.0559], ["Si", 0.4996, 0.3331, 0.0557], ["Si", 0.6664, 0.6668, 0.0561], ["Si", 0.833, 0.0003, 0.0558], ["Si", 0.6663, 0.1675, 0.0557], ["Si", 0.8332, 0.5004, 0.0559], ["Si", 0.0002, 0.8343, 0.0557], ["Si", 0.9997, 0.3336, 0.0559], ["C", 0.1667, 0.5, 0.0699], ["C", 0.3333, 0.8333, 0.0699], ["C", 0.1667, 1.0, 0.0699], ["C", 0.3333, 0.3333, 0.0699], ["C", 0.5, 0.6667, 0.0699], ["C", 0.5, 0.1667, 0.0699], ["C", 0.6667, 0.5, 0.0699], ["C", 0.8333, 0.8333, 0.0699], ["C", 0.6667, 1.0, 0.0699], ["C", 0.8333, 0.3333, 0.0699], ["C", 0.0, 0.6667, 0.0699], ["C", 0.0, 0.1667, 0.0699], ["Si", 0.1667, 0.5, 0.1121], ["Si", 0.3333, 0.8333, 0.1121], ["Si", 0.1667, 1.0, 0.1121], ["Si", 0.3333, 0.3333, 0.1121], ["Si", 0.5, 0.6667, 0.1121], ["Si", 0.5, 0.1667, 0.1121], ["Si", 0.6667, 0.5, 0.1121], ["Si", 0.8333, 0.8333, 0.1121], ["Si", 0.6667, 1.0, 0.1121], ["Si", 0.8333, 0.3333, 0.1121], ["Si", 0.0, 0.6667, 0.1121], ["Si", 0.0, 0.1667, 0.1121], ["C", 0.1667, 0.6667, 0.1262], ["C", 0.3333, 0.0, 0.1262], ["C", 0.1667, 0.1667, 0.1262], ["C", 0.3333, 0.5, 0.1262], ["C", 0.5, 0.8333, 0.1262], ["C", 0.5, 0.3333, 0.1262], ["C", 0.6667, 0.6667, 0.1262], ["C", 0.8333, 0.0, 0.1262], ["C", 0.6667, 0.1667, 0.1262], ["C", 0.8333, 0.5, 0.1262], ["C", 0.0, 0.8333, 0.1262], ["C", 0.0, 0.3333, 0.1262], ["Si", 0.1667, 0.6667, 0.1682], ["Si", 0.3333, 0.0, 0.1682], ["Si", 0.1667, 0.1667, 0.1682], ["Si", 0.3333, 0.5, 0.1682], ["Si", 0.5, 0.8333, 0.1682], ["Si", 0.5, 0.3333, 0.1682], ["Si", 0.6667, 0.6667, 0.1682], ["Si", 0.8333, 0.0, 0.1682], ["Si", 0.6667, 0.1667, 0.1682], ["Si", 0.8333, 0.5, 0.1682], ["Si", 0.0, 0.8333, 0.1682], ["Si", 0.0, 0.3333, 0.1682], ["C", 1.0, 0.5, 0.1821], ["C", 0.1667, 0.8333, 0.1821], ["C", 0.0, 0.0, 0.1821], ["C", 0.1667, 0.3333, 0.1821], ["C", 0.3333, 0.6667, 0.1821], ["C", 0.3333, 0.1667, 0.1821], ["C", 0.5, 0.5, 0.1821], ["C", 0.6667, 0.8333, 0.1821], ["C", 0.5, 1.0, 0.1821], ["C", 0.6667, 0.3333, 0.1821], ["C", 0.8333, 0.6667, 0.1821], ["C", 0.8333, 0.1667, 0.1821], ["Si", 1.0, 0.5, 0.2242], ["Si", 0.1667, 0.8333, 0.2242], ["Si", 0.0, 0.0, 0.2242], ["Si", 0.1667, 0.3333, 0.2242], ["Si", 0.3333, 0.6667, 0.2242], ["Si", 0.3333, 0.1667, 0.2242], ["Si", 0.5, 0.5, 0.2242], ["Si", 0.6667, 0.8333, 0.2242], ["Si", 0.5, 1.0, 0.2242], ["Si", 0.6667, 0.3333, 0.2242], ["Si", 0.8333, 0.6667, 0.2242], ["Si", 0.8333, 0.1667, 0.2242], ["C", 0.1667, 0.6667, 0.2383], ["C", 0.3333, 0.0, 0.2383], ["C", 0.1667, 0.1667, 0.2383], ["C", 0.3333, 0.5, 0.2383], ["C", 0.5, 0.8333, 0.2383], ["C", 0.5, 0.3333, 0.2383], ["C", 0.6667, 0.6667, 0.2383], ["C", 0.8333, 0.0, 0.2383], ["C", 0.6667, 0.1667, 0.2383], ["C", 0.8333, 0.5, 0.2383], ["C", 0.0, 0.8333, 0.2383], ["C", 0.0, 0.3333, 0.2383], ["H", 0.1667, 0.6667, 0.2621], ["H", 0.3333, 0.0, 0.2621], ["H", 0.1667, 0.1667, 0.2621], ["H", 0.3333, 0.5, 0.2621], ["H", 0.5, 0.8333, 0.2621], ["H", 0.5, 0.3333, 0.2621], ["H", 0.6667, 0.6667, 0.2621], ["H", 0.8333, 0.0, 0.2621], ["H", 0.6667, 0.1667, 0.2621], ["H", 0.8333, 0.5, 0.2621], ["H", 0.0, 0.8333, 0.2621], ["H", 0.0, 0.3333, 0.2621], ["Ga", 0.6348, 0.6533, 0.9397], ["O", 0.3649, 0.8724, 0.6944], ["O", 0.7052, 0.2646, 0.7449], ["O", 0.1031, 0.6921, 0.8435], ["O", 0.2946, 0.4629, 0.8672], ["O", 0.7085, 0.5645, 0.9123], ["Ga", 0.4946, 0.6615, 0.7609], ["Ga", 0.981, 0.8311, 0.6696], ["O", 0.1707, 0.3402, 0.9642], ["Ga", 0.7642, 0.7854, 0.814], ["Al", 0.8296, 0.0185, 0.6736], ["O", 0.0335, 0.3395, 0.7528], ["O", 0.3383, 0.3518, 0.8011], ["Ga", 0.3431, 0.0138, 0.6726], ["O", 0.5037, 0.182, 0.8021], ["O", 0.2793, 0.6146, 0.8154], ["O", 0.0002, 0.402, 0.8614], ["Ga", 0.3239, 0.0943, 0.9275], ["Al", 0.4844, 0.3296, 0.7909], ["O", 0.8273, 0.1726, 0.9627], ["Ga", 0.1819, 0.0889, 0.8686], ["O", 0.9938, 0.1735, 0.69], ["Al", 0.6754, 0.3804, 0.9244], ["Ga", 0.6709, 0.6897, 0.7026], ["Ga", 0.3466, 0.8403, 0.7341], ["Ga", 0.7279, 0.9113, 0.8754], ["O", 0.0749, 0.889, 0.8633], ["Ga", 0.8426, 0.5047, 0.6719], ["O", 0.4664, 0.3132, 0.7507], ["O", 0.8143, 0.0873, 0.8556], ["O", 0.0022, 0.0029, 0.6473], ["Al", 0.0569, 0.9855, 0.7757], ["O", 0.0895, 0.3289, 0.8081], ["O", 0.3304, 0.1593, 0.9638], ["O", 0.8365, 0.8819, 0.9078], ["Al", 0.997, 0.3358, 0.6717], ["O", 0.1643, 0.3375, 0.6465], ["Ga", 0.3021, 0.5091, 0.9433], ["O", 0.4801, 0.989, 0.6462], ["O", 0.9198, 0.1812, 0.9107], ["O", 0.8965, 0.72, 0.8081], ["O", 0.1705, 0.1604, 0.7596], ["O", 0.6763, 0.8758, 0.6468], ["O", 0.5118, 0.0043, 0.9631], ["O", 0.4873, 0.4909, 0.6467], ["O", 0.9732, 0.6817, 0.6932], ["O", 0.3648, 0.181, 0.8544], ["Ga", 0.6805, 0.1896, 0.706], ["Ga", 0.8603, 0.3055, 0.7693], ["Al", 0.4745, 0.145, 0.8767], ["O", 0.5348, 0.8024, 0.8582], ["Ga", 0.9876, 0.0604, 0.9248], ["O", 0.16, 0.6772, 0.7408], ["Ga", 0.505, 0.345, 0.672], ["O", 0.8347, 0.856, 0.6904], ["Al", 0.8382, 0.2445, 0.879], ["O", 0.6788, 0.0202, 0.6936], ["O", 0.2548, 0.6899, 0.8886], ["O", 0.845, 0.553, 0.7509], ["O", 0.9833, 0.4956, 0.9622], ["O", 0.2081, 0.0513, 0.6972], ["O", 0.1716, 0.9508, 0.8022], ["O", 0.3379, 0.9978, 0.751], ["O", 0.668, 0.8319, 0.9626], ["Al", 0.1647, 0.4935, 0.8828], ["O", 0.3279, 0.9726, 0.895], ["O", 0.155, 0.8256, 0.9629], ["Ga", 0.8549, 0.7323, 0.89], ["O", 0.8517, 0.3505, 0.6916], ["O", 0.8484, 0.6663, 0.6456], ["O", 0.8585, 0.1745, 0.6463], ["O", 0.3417, 0.3462, 0.6918], ["Al", 0.9511, 0.3336, 0.9362], ["O", 0.8151, 0.3442, 0.9113], ["Ga", 0.166, 0.1875, 0.6776], ["O", 0.4928, 0.5088, 0.9639], ["Ga", 0.6247, 0.1242, 0.8214], ["O", 0.6317, 0.6302, 0.7423], ["O", 0.646, 0.1892, 0.8609], ["O", 0.668, 0.4999, 0.6961], ["Ga", 0.2468, 0.3502, 0.8356], ["O", 0.4668, 0.6273, 0.9177], ["O", 0.9931, 0.009, 0.9627], ["Al", 0.1679, 0.7934, 0.881], ["O", 0.3579, 0.6727, 0.6469], ["O", 0.6121, 0.9417, 0.9066], ["O", 0.0969, 0.1643, 0.8461], ["O", 0.7892, 0.1657, 0.8004], ["O", 0.6709, 0.3546, 0.9626], ["O", 0.927, 0.4658, 0.7985], ["Ga", 0.3592, 0.9984, 0.7917], ["O", 0.5078, 0.2387, 0.9108], ["Ga", 0.6517, 0.4525, 0.7381], ["Ga", 0.9373, 0.1409, 0.8218], ["Ga", 0.5109, 0.854, 0.6731], ["O", 0.0078, 0.863, 0.7481], ["O", 0.3458, 0.1747, 0.6465], ["O", 0.1638, 0.4758, 0.6923], ["Ga", 0.3137, 0.1484, 0.7323], ["O", 0.5798, 0.7299, 0.801], ["O", 0.0082, 0.7094, 0.9058], ["O", 0.6494, 0.4797, 0.7955], ["Ga", 0.0043, 0.7086, 0.7331], ["O", 0.9861, 0.4806, 0.6464], ["O", 0.6689, 0.3637, 0.6468], ["O", 0.3265, 0.6653, 0.9647], ["O", 0.7753, 0.7776, 0.8557], ["O", 0.4771, 0.8185, 0.7545], ["O", 0.8323, 0.6733, 0.9634], ["Ga", 0.1596, 0.5061, 0.7319], ["O", 0.1301, 0.4501, 0.92], ["O", 0.4996, 0.6852, 0.6932], ["O", 0.1667, 0.1035, 0.9095], ["O", 0.5029, 0.1858, 0.6949], ["O", 0.1654, 0.8686, 0.6481], ["O", 0.9134, 0.9751, 0.8001], ["Al", 0.4502, 0.7593, 0.8224], ["Ga", 0.4475, 0.7613, 0.8954], ["Ga", 0.3442, 0.5177, 0.6736], ["O", 0.4607, 0.9328, 0.8152], ["Al", 0.192, 0.3338, 0.7737], ["O", 0.3088, 0.5002, 0.7538], ["Ga", 0.9961, 0.6725, 0.9462], ["Al", 0.0606, 0.8139, 0.8275], ["Ga", 0.6609, 0.9962, 0.9453], ["Ga", 0.0848, 0.5173, 0.8239], ["Al", 0.8298, 0.5533, 0.79]]}, "structure_after_r2scan": {"lattice_angstrom": [[9.228, 5.328, 0.0], [-9.228, 5.328, 0.0], [0.0, 0.0, 44.918]], "sites_fractional": [["Si", 0.9995, 0.4976, 0.6102], ["Si", 0.1665, 0.8381, 0.6113], ["Si", 0.0005, 0.0004, 0.61], ["Si", 0.1671, 0.3345, 0.6097], ["Si", 0.3368, 0.6681, 0.6106], ["Si", 0.3368, 0.1683, 0.6097], ["Si", 0.4984, 0.4997, 0.6102], ["Si", 0.6685, 0.8395, 0.6103], ["Si", 0.498, 0.999, 0.6098], ["Si", 0.6675, 0.3372, 0.6104], ["Si", 0.8343, 0.6655, 0.6092], ["Si", 0.8375, 0.1682, 0.6102], ["C", 0.1675, 0.6691, 0.5981], ["C", 0.3332, 0.0009, 0.596], ["C", 0.1683, 0.1673, 0.5969], ["C", 0.3333, 0.5006, 0.596], ["C", 0.5008, 0.8347, 0.5958], ["C", 0.5011, 0.3349, 0.5959], ["C", 0.6667, 0.6685, 0.5974], ["C", 0.8358, 0.0017, 0.5957], ["C", 0.6677, 0.1681, 0.5977], ["C", 0.8344, 0.4998, 0.5957], ["C", 0.0, 0.8343, 0.5961], ["C", 0.0017, 0.3342, 0.5955], ["Si", 0.1668, 0.6673, 0.5549], ["Si", 0.333, 0.9998, 0.5541], ["Si", 0.1668, 0.1666, 0.5543], ["Si", 0.3332, 0.5001, 0.5541], ["Si", 0.5001, 0.8334, 0.5541], ["Si", 0.5002, 0.3335, 0.554], ["Si", 0.6664, 0.6671, 0.5545], ["Si", 0.8338, 0.0002, 0.554], ["Si", 0.6669, 0.167, 0.5547], ["Si", 0.8334, 0.4995, 0.5539], ["Si", 0.0001, 0.8335, 0.5541], ["Si", 0.0003, 0.3335, 0.5539], ["C", 0.1667, 0.5, 0.5402], ["C", 0.3333, 0.8333, 0.5402], ["C", 0.1667, 1.0, 0.5402], ["C", 0.3333, 0.3333, 0.5402], ["C", 0.5, 0.6667, 0.5402], ["C", 0.5, 0.1667, 0.5402], ["C", 0.6667, 0.5, 0.5402], ["C", 0.8333, 0.8333, 0.5402], ["C", 0.6667, 1.0, 0.5402], ["C", 0.8333, 0.3333, 0.5402], ["C", 0.0, 0.6667, 0.5402], ["C", 0.0, 0.1667, 0.5402], ["Si", 0.1667, 0.5, 0.498], ["Si", 0.3333, 0.8333, 0.498], ["Si", 0.1667, 1.0, 0.498], ["Si", 0.3333, 0.3333, 0.498], ["Si", 0.5, 0.6667, 0.498], ["Si", 0.5, 0.1667, 0.498], ["Si", 0.6667, 0.5, 0.498], ["Si", 0.8333, 0.8333, 0.498], ["Si", 0.6667, 1.0, 0.498], ["Si", 0.8333, 0.3333, 0.498], ["Si", 0.0, 0.6667, 0.498], ["Si", 0.0, 0.1667, 0.498], ["C", 0.1667, 0.6667, 0.4839], ["C", 0.3333, 0.0, 0.4839], ["C", 0.1667, 0.1667, 0.4839], ["C", 0.3333, 0.5, 0.4839], ["C", 0.5, 0.8333, 0.4839], ["C", 0.5, 0.3333, 0.4839], ["C", 0.6667, 0.6667, 0.4839], ["C", 0.8333, 0.0, 0.4839], ["C", 0.6667, 0.1667, 0.4839], ["C", 0.8333, 0.5, 0.4839], ["C", 0.0, 0.8333, 0.4839], ["C", 0.0, 0.3333, 0.4839], ["Si", 0.1667, 0.6667, 0.4419], ["Si", 0.3333, 0.0, 0.4419], ["Si", 0.1667, 0.1667, 0.4419], ["Si", 0.3333, 0.5, 0.4419], ["Si", 0.5, 0.8333, 0.4419], ["Si", 0.5, 0.3333, 0.4419], ["Si", 0.6667, 0.6667, 0.4419], ["Si", 0.8333, 0.0, 0.4419], ["Si", 0.6667, 0.1667, 0.4419], ["Si", 0.8333, 0.5, 0.4419], ["Si", 0.0, 0.8333, 0.4419], ["Si", 0.0, 0.3333, 0.4419], ["C", 1.0, 0.5, 0.428], ["C", 0.1667, 0.8333, 0.428], ["C", 0.0, 0.0, 0.428], ["C", 0.1667, 0.3333, 0.428], ["C", 0.3333, 0.6667, 0.428], ["C", 0.3333, 0.1667, 0.428], ["C", 0.5, 0.5, 0.428], ["C", 0.6667, 0.8333, 0.428], ["C", 0.5, 1.0, 0.428], ["C", 0.6667, 0.3333, 0.428], ["C", 0.8333, 0.6667, 0.428], ["C", 0.8333, 0.1667, 0.428], ["Si", 1.0, 0.5, 0.3859], ["Si", 0.1667, 0.8333, 0.3859], ["Si", 0.0, 0.0, 0.3859], ["Si", 0.1667, 0.3333, 0.3859], ["Si", 0.3333, 0.6667, 0.3859], ["Si", 0.3333, 0.1667, 0.3859], ["Si", 0.5, 0.5, 0.3859], ["Si", 0.6667, 0.8333, 0.3859], ["Si", 0.5, 1.0, 0.3859], ["Si", 0.6667, 0.3333, 0.3859], ["Si", 0.8333, 0.6667, 0.3859], ["Si", 0.8333, 0.1667, 0.3859], ["C", 0.1667, 0.6667, 0.3718], ["C", 0.3333, 0.0, 0.3718], ["C", 0.1667, 0.1667, 0.3718], ["C", 0.3333, 0.5, 0.3718], ["C", 0.5, 0.8333, 0.3718], ["C", 0.5, 0.3333, 0.3718], ["C", 0.6667, 0.6667, 0.3718], ["C", 0.8333, 0.0, 0.3718], ["C", 0.6667, 0.1667, 0.3718], ["C", 0.8333, 0.5, 0.3718], ["C", 0.0, 0.8333, 0.3718], ["C", 0.0, 0.3333, 0.3718], ["H", 0.1667, 0.6667, 0.348], ["H", 0.3333, 0.0, 0.348], ["H", 0.1667, 0.1667, 0.348], ["H", 0.3333, 0.5, 0.348], ["H", 0.5, 0.8333, 0.348], ["H", 0.5, 0.3333, 0.348], ["H", 0.6667, 0.6667, 0.348], ["H", 0.8333, 0.0, 0.348], ["H", 0.6667, 0.1667, 0.348], ["H", 0.8333, 0.5, 0.348], ["H", 0.0, 0.8333, 0.348], ["H", 0.0, 0.3333, 0.348], ["Si", 0.998, 0.4975, 0.0004], ["Si", 0.1653, 0.8316, 0.9994], ["Si", 0.9994, 0.0005, 0.9988], ["Si", 0.164, 0.3305, 0.0008], ["Si", 0.3318, 0.6656, 0.0001], ["Si", 0.3324, 0.1626, 0.9991], ["Si", 0.4956, 0.4957, 0.0009], ["Si", 0.6657, 0.8297, 0.0006], ["Si", 0.5005, 0.9989, 0.9993], ["Si", 0.6664, 0.3352, 0.9987], ["Si", 0.833, 0.667, 0.0006], ["Si", 0.8309, 0.1656, 0.0008], ["C", 0.1644, 0.6649, 0.0138], ["C", 0.3329, 0.9967, 0.0131], ["C", 0.1664, 0.1651, 0.0135], ["C", 0.3309, 0.4979, 0.0145], ["C", 0.5001, 0.8323, 0.0138], ["C", 0.4985, 0.3308, 0.0135], ["C", 0.665, 0.6637, 0.0138], ["C", 0.8317, 0.9987, 0.0137], ["C", 0.6654, 0.1675, 0.0135], ["C", 0.8332, 0.5004, 0.0139], ["C", 0.9994, 0.8339, 0.0136], ["C", 0.9973, 0.3313, 0.014], ["Si", 0.166, 0.6664, 0.0559], ["Si", 0.3332, 0.9992, 0.0556], ["Si", 0.1668, 0.1662, 0.0557], ["Si", 0.3328, 0.4993, 0.0562], ["Si", 0.5, 0.8334, 0.0559], ["Si", 0.4995, 0.3325, 0.0557], ["Si", 0.6665, 0.6661, 0.0561], ["Si", 0.833, 0.9997, 0.0559], ["Si", 0.6661, 0.1669, 0.0557], ["Si", 0.8334, 0.5001, 0.0559], ["Si", 0.0001, 0.8336, 0.0557], ["Si", 0.9992, 0.333, 0.0562], ["C", 0.1667, 0.5, 0.0699], ["C", 0.3333, 0.8333, 0.0699], ["C", 0.1667, 1.0, 0.0699], ["C", 0.3333, 0.3333, 0.0699], ["C", 0.5, 0.6667, 0.0699], ["C", 0.5, 0.1667, 0.0699], ["C", 0.6667, 0.5, 0.0699], ["C", 0.8333, 0.8333, 0.0699], ["C", 0.6667, 1.0, 0.0699], ["C", 0.8333, 0.3333, 0.0699], ["C", 0.0, 0.6667, 0.0699], ["C", 0.0, 0.1667, 0.0699], ["Si", 0.1667, 0.5, 0.1121], ["Si", 0.3333, 0.8333, 0.1121], ["Si", 0.1667, 1.0, 0.1121], ["Si", 0.3333, 0.3333, 0.1121], ["Si", 0.5, 0.6667, 0.1121], ["Si", 0.5, 0.1667, 0.1121], ["Si", 0.6667, 0.5, 0.1121], ["Si", 0.8333, 0.8333, 0.1121], ["Si", 0.6667, 1.0, 0.1121], ["Si", 0.8333, 0.3333, 0.1121], ["Si", 0.0, 0.6667, 0.1121], ["Si", 0.0, 0.1667, 0.1121], ["C", 0.1667, 0.6667, 0.1262], ["C", 0.3333, 0.0, 0.1262], ["C", 0.1667, 0.1667, 0.1262], ["C", 0.3333, 0.5, 0.1262], ["C", 0.5, 0.8333, 0.1262], ["C", 0.5, 0.3333, 0.1262], ["C", 0.6667, 0.6667, 0.1262], ["C", 0.8333, 0.0, 0.1262], ["C", 0.6667, 0.1667, 0.1262], ["C", 0.8333, 0.5, 0.1262], ["C", 0.0, 0.8333, 0.1262], ["C", 0.0, 0.3333, 0.1262], ["Si", 0.1667, 0.6667, 0.1682], ["Si", 0.3333, 0.0, 0.1682], ["Si", 0.1667, 0.1667, 0.1682], ["Si", 0.3333, 0.5, 0.1682], ["Si", 0.5, 0.8333, 0.1682], ["Si", 0.5, 0.3333, 0.1682], ["Si", 0.6667, 0.6667, 0.1682], ["Si", 0.8333, 0.0, 0.1682], ["Si", 0.6667, 0.1667, 0.1682], ["Si", 0.8333, 0.5, 0.1682], ["Si", 0.0, 0.8333, 0.1682], ["Si", 0.0, 0.3333, 0.1682], ["C", 1.0, 0.5, 0.1821], ["C", 0.1667, 0.8333, 0.1821], ["C", 0.0, 0.0, 0.1821], ["C", 0.1667, 0.3333, 0.1821], ["C", 0.3333, 0.6667, 0.1821], ["C", 0.3333, 0.1667, 0.1821], ["C", 0.5, 0.5, 0.1821], ["C", 0.6667, 0.8333, 0.1821], ["C", 0.5, 1.0, 0.1821], ["C", 0.6667, 0.3333, 0.1821], ["C", 0.8333, 0.6667, 0.1821], ["C", 0.8333, 0.1667, 0.1821], ["Si", 1.0, 0.5, 0.2242], ["Si", 0.1667, 0.8333, 0.2242], ["Si", 0.0, 0.0, 0.2242], ["Si", 0.1667, 0.3333, 0.2242], ["Si", 0.3333, 0.6667, 0.2242], ["Si", 0.3333, 0.1667, 0.2242], ["Si", 0.5, 0.5, 0.2242], ["Si", 0.6667, 0.8333, 0.2242], ["Si", 0.5, 1.0, 0.2242], ["Si", 0.6667, 0.3333, 0.2242], ["Si", 0.8333, 0.6667, 0.2242], ["Si", 0.8333, 0.1667, 0.2242], ["C", 0.1667, 0.6667, 0.2383], ["C", 0.3333, 0.0, 0.2383], ["C", 0.1667, 0.1667, 0.2383], ["C", 0.3333, 0.5, 0.2383], ["C", 0.5, 0.8333, 0.2383], ["C", 0.5, 0.3333, 0.2383], ["C", 0.6667, 0.6667, 0.2383], ["C", 0.8333, 0.0, 0.2383], ["C", 0.6667, 0.1667, 0.2383], ["C", 0.8333, 0.5, 0.2383], ["C", 0.0, 0.8333, 0.2383], ["C", 0.0, 0.3333, 0.2383], ["H", 0.1667, 0.6667, 0.2621], ["H", 0.3333, 0.0, 0.2621], ["H", 0.1667, 0.1667, 0.2621], ["H", 0.3333, 0.5, 0.2621], ["H", 0.5, 0.8333, 0.2621], ["H", 0.5, 0.3333, 0.2621], ["H", 0.6667, 0.6667, 0.2621], ["H", 0.8333, 0.0, 0.2621], ["H", 0.6667, 0.1667, 0.2621], ["H", 0.8333, 0.5, 0.2621], ["H", 0.0, 0.8333, 0.2621], ["H", 0.0, 0.3333, 0.2621], ["Ga", 0.6455, 0.6429, 0.9403], ["O", 0.363, 0.8635, 0.6941], ["O", 0.7143, 0.2141, 0.7472], ["O", 0.1076, 0.666, 0.843], ["O", 0.3093, 0.4389, 0.8687], ["O", 0.7146, 0.5439, 0.9127], ["Ga", 0.4971, 0.6546, 0.7626], ["Ga", 0.9791, 0.822, 0.6694], ["O", 0.1541, 0.3378, 0.9643], ["Ga", 0.7779, 0.764, 0.8136], ["Al", 0.831, 0.0111, 0.6723], ["O", 0.0469, 0.3165, 0.7533], ["O", 0.3535, 0.3361, 0.8012], ["Ga", 0.3398, 0.0041, 0.6719], ["O", 0.5216, 0.1654, 0.8016], ["O", 0.2924, 0.5915, 0.8177], ["O", 0.016, 0.3833, 0.8615], ["Ga", 0.3366, 0.0717, 0.9295], ["Al", 0.5002, 0.3138, 0.7918], ["O", 0.8308, 0.1663, 0.9632], ["Ga", 0.2025, 0.0722, 0.8687], ["O", 0.9931, 0.1662, 0.69], ["Al", 0.6886, 0.3618, 0.9248], ["Ga", 0.6675, 0.6868, 0.701], ["Ga", 0.3433, 0.8234, 0.7333], ["Ga", 0.7412, 0.8935, 0.8761], ["O", 0.0974, 0.8737, 0.862], ["Ga", 0.8414, 0.4958, 0.6712], ["O", 0.4853, 0.307, 0.7513], ["O", 0.8406, 0.0718, 0.8582], ["O", 0.9972, 0.9959, 0.6475], ["Al", 0.0747, 0.9689, 0.7753], ["O", 0.1033, 0.31, 0.8083], ["O", 0.3328, 0.156, 0.9633], ["O", 0.8444, 0.8602, 0.9083], ["Al", 0.9969, 0.3295, 0.6715], ["O", 0.1644, 0.3372, 0.6467], ["Ga", 0.3139, 0.5069, 0.9438], ["O", 0.4785, 0.984, 0.6462], ["O", 0.944, 0.1726, 0.9122], ["O", 0.9097, 0.6983, 0.8075], ["O", 0.1885, 0.1448, 0.7598], ["O", 0.6752, 0.8687, 0.6464], ["O", 0.5135, 0.9998, 0.9627], ["O", 0.4841, 0.4853, 0.6468], ["O", 0.9701, 0.6703, 0.6929], ["O", 0.3857, 0.1548, 0.8553], ["Ga", 0.6845, 0.1762, 0.7074], ["Ga", 0.8713, 0.2714, 0.7702], ["Al", 0.4907, 0.1185, 0.8787], ["O", 0.5505, 0.789, 0.8594], ["Ga", 0.0002, 0.0419, 0.9245], ["O", 0.1587, 0.657, 0.7409], ["Ga", 0.5032, 0.3388, 0.6715], ["O", 0.8346, 0.8493, 0.69], ["Al", 0.8577, 0.2281, 0.8809], ["O", 0.6776, 0.0087, 0.6926], ["O", 0.2703, 0.6767, 0.8863], ["O", 0.8378, 0.5294, 0.7502], ["O", 0.9895, 0.4914, 0.9626], ["O", 0.2108, 0.0429, 0.6975], ["O", 0.1874, 0.9277, 0.801], ["O", 0.3494, 0.9871, 0.7505], ["O", 0.6706, 0.8268, 0.9631], ["Al", 0.1831, 0.4799, 0.8822], ["O", 0.3408, 0.9478, 0.897], ["O", 0.1552, 0.8218, 0.9627], ["Ga", 0.8564, 0.7063, 0.8899], ["O", 0.8487, 0.3421, 0.6919], ["O", 0.8475, 0.6604, 0.6455], ["O", 0.8596, 0.1695, 0.6462], ["O", 0.3415, 0.3396, 0.692], ["Al", 0.9782, 0.3248, 0.9384], ["O", 0.8312, 0.3282, 0.9124], ["Ga", 0.1656, 0.1791, 0.6796], ["O", 0.4901, 0.5022, 0.964], ["Ga", 0.6377, 0.1059, 0.8225], ["O", 0.6377, 0.6362, 0.742], ["O", 0.6627, 0.1673, 0.8622], ["O", 0.6632, 0.4981, 0.6956], ["Ga", 0.2632, 0.3388, 0.8354], ["O", 0.4822, 0.6254, 0.9181], ["O", 0.9957, 0.0017, 0.9632], ["Al", 0.1765, 0.7741, 0.8809], ["O", 0.3569, 0.6689, 0.6467], ["O", 0.6275, 0.9379, 0.9071], ["O", 0.1207, 0.1485, 0.8456], ["O", 0.8048, 0.1434, 0.8032], ["O", 0.6747, 0.3497, 0.963], ["O", 0.938, 0.4434, 0.7969], ["Ga", 0.3777, 0.9806, 0.791], ["O", 0.5218, 0.2139, 0.9123], ["Ga", 0.65, 0.4663, 0.7375], ["Ga", 0.9555, 0.1199, 0.8233], ["Ga", 0.5093, 0.8468, 0.6721], ["O", 0.0108, 0.8414, 0.7484], ["O", 0.3484, 0.1699, 0.6468], ["O", 0.1631, 0.4668, 0.6929], ["Ga", 0.3398, 0.1409, 0.7307], ["O", 0.5923, 0.7178, 0.8017], ["O", 0.0151, 0.6936, 0.9056], ["O", 0.6608, 0.467, 0.7982], ["Ga", 0.0019, 0.6862, 0.7327], ["O", 0.9841, 0.4739, 0.6465], ["O", 0.6668, 0.3581, 0.6471], ["O", 0.3295, 0.6614, 0.9643], ["O", 0.7881, 0.758, 0.8556], ["O", 0.4664, 0.8036, 0.757], ["O", 0.8324, 0.668, 0.9631], ["Ga", 0.1648, 0.4873, 0.7329], ["O", 0.1472, 0.4494, 0.9195], ["O", 0.4944, 0.6777, 0.6931], ["O", 0.1773, 0.076, 0.9097], ["O", 0.5012, 0.1788, 0.697], ["O", 0.1633, 0.8635, 0.648], ["O", 0.9313, 0.9559, 0.801], ["Al", 0.462, 0.7418, 0.8241], ["Ga", 0.4611, 0.7596, 0.8964], ["Ga", 0.3399, 0.5101, 0.6724], ["O", 0.4721, 0.9147, 0.8167], ["Al", 0.2062, 0.3149, 0.7738], ["O", 0.318, 0.4867, 0.7547], ["Ga", 0.9991, 0.6632, 0.9464], ["Al", 0.0749, 0.7938, 0.8266], ["Ga", 0.6669, 0.9914, 0.9461], ["Ga", 0.0927, 0.4949, 0.8237], ["Al", 0.8374, 0.529, 0.7898]]}, "definitions": "The barrier for holes is the channel's valence edge less the insulator's, and that for electrons is the insulator's conduction edge less the channel's. By our own rule, the glass's valence edge passes over one filled level for every 20 anions, which in oxides usually puts it 0.2 to 0.7 eV under the highest, and with nitrogen can put it further. Its conduction edge passes over up to as many empty levels that are spread over fewer than ten atoms.", "run_times": ["r²SCAN and HSE06 on the channel's crystal (8 atoms): 8 s on 16 vCPUs (Intel Xeon).", "melt, quench and vibrations of the glass with PET-MAD, 6 runs (125 atoms): 1,262 to 3,240 s each on 4 vCPUs (AMD EPYC, Intel Xeon).", "r²SCAN relaxation of the glass in the DFT code, 6 runs (125 atoms): 113 to 561 s each on 16 vCPUs (AMD EPYC, Intel Xeon).", "levels of the glass in the DFT code, once with HSE06 and twice with dielectric-dependent PBE0, 6 runs (125 atoms): 274 to 1,217 s each on 16 vCPUs (AMD EPYC, Intel Xeon).", "melt and quench of the insulator on the channel with PET-MAD, 10 runs (295 atoms): 711 to 2,406 s each on 16 vCPUs (AMD EPYC, Intel Xeon).", "r²SCAN relaxation of the stack in the DFT code, 10 runs (391 atoms): 195 to 609 s each on 16 vCPUs (AMD EPYC, Intel Xeon)."]}